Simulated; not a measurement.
{"formula": "Ba2HfS4", "space_group": "Pnma", "property": "refractive index and optical absorption", "method": {"name": "r²SCAN+rVV10 by independent particles, moved to HSE06's gap, without excitons, local fields, phonons or spin–orbit coupling", "program": "dft", "known_error": "In our tests on 54 crystals with direct gaps over 1.2 eV, it missed the refractive index measured below the gap by 3% on average, while Abbe numbers were about a quarter too high, and absorption near the edge was often only half the measured."}, "notes": ["The onsets share the error of HSE06's gap. In our tests on 150 semiconductors to which it gave 1 to 4 eV, HSE06 missed the measured gap by 0.3 eV on average, and was up to about 1 eV too narrow in ionic ones.", "The remaining notes are on the crystal's structure and ground state.", "The gap in r²SCAN+rVV10 is typically 20 to 30% too narrow, by our tests."], "values": {"refractive_index_at_long_wavelengths": 2.24, "electronic_permittivity": 5.0, "refractive_index_at_589_nm": 2.34, "refractive_index_at_589_nm_by_polarisation": {"along a": 2.39, "along b": 2.35, "along c": 2.3}, "birefringence_at_long_wavelengths": 0.077, "birefringence_at_589_nm": 0.089, "abbe_number": 15, "onset_of_direct_absorption_at_1_per_μm_eV": 3.79, "onset_above_band_gap_eV": 0.44, "onset_of_direct_absorption_at_10_per_μm_eV": 4.1, "direct_absorption_at_589_nm_per_μm": 0, "efficiency_of_an_ideal_solar_cell_0.5_μm_thick_by_direct_absorption_percent": 0.4}, "structure": {"cell": {"a": 9.15, "b": 7.03, "c": 12.709}, "sites": [["Ba", "4c", 0.0218, 0.25, 0.1795], ["Ba", "4c", 0.375, 0.25, 0.931], ["Hf", "4c", 0.2807, 0.25, 0.5729], ["S", "4c", 0.0386, 0.25, 0.9162], ["S", "4c", 0.1886, 0.25, 0.3993], ["S", "8d", 0.1691, 0.5136, 0.652]], "relaxed_in": "r²SCAN+rVV10", "starting_structure": "a guess, made by putting other elements into another crystal's structure, and relaxing or resizing it with learned potentials"}, "ground_state": {"method": "r²SCAN+rVV10", "program": "dft", "energy_above_hull_meV_per_atom": 102, "magnetic_order": "none"}, "notes_on_the_results": {"notes": ["Every transition is moved up by 0.53 eV, which makes the least direct gap 3.35 eV, as in HSE06. That is also its band gap.", "The transition across r²SCAN+rVV10's least direct gap, at Γ, is forbidden or nearly so: its Kane energy 2|p|²/m is under 0.01 eV. The first transition at that point whose mean Kane energy is 1 eV or more lies 0.36 eV higher.", "Direct absorption that is under 1 per μm, but can still matter in a thick piece, begins at the least direct gap of 3.35 eV.", "Some polarisation reaches 1 per μm at 3.72 eV, and at 3.98 eV all of them do, a spread of 0.26 eV. By axis, it is first reached at 3.98 eV along a, 3.72 eV along b and 3.91 eV along c.", "Up to 10 eV, the mean ε₂, smoothed by 0.1 eV, has a peak of 7.7 at 5.0 eV.", "The remaining notes are on the crystal's structure and ground state.", "Another structure of this formula, one from the Materials Project in space group I4/mmm, lies 100 meV per atom below the crystal."]}, "run_times": {"this_property": ["HSE06 single point with band energies (28 atoms, 12 k-points, bands at 7 k-points): 52 s on 32 vCPUs (Intel Xeon).", "r²SCAN+rVV10 single point with independent-particle optics (28 atoms, 24 k-points, 344 bands, k·p interpolation between the k-points): 1.8 min on 16 vCPUs (Intel Xeon).", "r²SCAN+rVV10 single point with independent-particle optics (28 atoms, 24 k-points, 1 k-point for the optics, 121 empty bands): 52 s on 16 vCPUs (Intel Xeon).", "Together these used 71 vCPU-minutes."]}}